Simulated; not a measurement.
{"property": "capture of carriers at a defect's level", "host": "zinc-blende GaAs", "formula": "GaAs", "space_group": "F-43m", "defect": "Ga on a site of As next to Ga on a site of As", "symbol": "Ga_As–Ga_As", "level": "(+1/0)", "series": ["Capture at the levels of Ga_As–Ga_As in zinc-blende GaAs", "Capture at the (+1/0) level of Ga_As in zinc-blende GaAs, alone and with a neighbouring defect"], "method": "Every value is calculated by DFT, and not measured, in our plane-wave PAW DFT code. Each is under its method's name: the screened hybrid HSE06; DD-r²SCAN, which is r²SCAN with a share of 1/ε∞ = 0.086 of unscreened exact exchange; the middle-range hybrid HISS; or plain r²SCAN, whose gap is too narrow. The cell has 216 sites, on r²SCAN's lattice, with one mean-value k-point and smooth cutoffs centred on 300 eV (HSE06 and HISS) and 360 eV (DD-r²SCAN and r²SCAN). The defect's runs and the band edges take large frozen cores for As. Each charge's start came from a search of many sites, shapes and spins in r²SCAN and HSE06, on an earlier build. HSE06 relaxed those starts. To find two states that a downhill path joins, one charge's structure is then given the other charge and relaxed. Each method relaxed both states at those spins, and followed each along the line through the minima, with closed shells kept unpolarised. Lower electronic states were searched for at both minima's structures, and not at the other points. The points take a looser SCF tolerance than the default, which moved a test's energy by under 0.2 meV. Where the carrier leaves its orbital on the defect, the difference of the two curves is extended as a straight line. Levels have Kumagai and Oba's correction (Phys. Rev. B 89, 195205), and count from that method's own band edges. The ions beyond the cell are added, as a second vibration that a point charge displaces, to the relaxation energies, Huang–Rhys factors, light, barriers and cross-sections. Cross-sections follow Alkauskas, Yan and Van de Walle (Phys. Rev. B 90, 075202), on each method's anharmonic curves. All take HSE06's electron–phonon coupling with the bands within 26 meV of the edge, uncorrected for the cell's charge, and a point charge's Sommerfeld factor at HSE06's harmonic mean mass. That analysis is by our own code. There is no spin–orbit coupling, dispersion term, vibrational entropy or narrowing of the gap by vibrations.", "lab_check": {"result": "This kind missed most of the marks that were set before it was compared with measurements. Only its levels passed. The figures are HSE06's, mostly for Si, Ge and GaN, and no gate oxide or silicon nitride was checked.", "levels": "Passed in HSE06 and DD-r²SCAN, and missed in the other two. 55 of 57 were found, and missed by 0.13 eV on average (10% of the gap), and by up to 0.67. DD-r²SCAN's missed by 0.13, HISS's by 0.18 and r²SCAN's by 0.28. Differences within a host missed by 0.14 eV, which is 90% of their mean size, though those over 0.2 eV had the right sign in 93% of pairs. The only three in oxides (Ga₂O₃ and ZnO) were all about 0.4 eV too shallow (34 to 71% of their depth). HSE06's gaps of GaN and AlN are 8% too narrow, and the other hybrids' 5 to 16% too wide. Oxides' gaps may be further off.", "relaxation_energies": "Missed. 20 were too large by 0.17 eV on average (53% of the measured mean), as an offset and not a factor, and the other hybrids' were larger still. In GaN about 0.07 eV of that comes from how the measured ones are defined. Changes within a host were good to 28%, and those over 0.1 eV had the right sign in 96% of pairs. Ten phonon energies were 37% too low, largely as they leave out the ions beyond the cell.", "light": "Missed. All 16 energies were too low, by 0.45 eV on average (17%; DD-r²SCAN's missed by 12% and HISS's by 11%) and by up to 1.3 in ZnO, though changes over 0.2 eV within a host all had the right sign. Ten widths in GaN were within 11% on average, but their order was unreliable.", "cross_sections": "Missed badly. 30 of 44 got a value. The 16 that release under three times their relaxation energy were off by a median factor of 10, and by up to 10⁵. The other 14 were off by a median factor of about 6,000, and by up to 10¹⁰ or more, nearly all too low, as were all 7 at attractive centres.", "barriers": "Missed. The cross-sections' own had a value for only 11, which missed by 0.02 eV on average, or as much as their size. Of the 16 classical barriers on the curves, 8 were under 0.1 eV, and the rest were 0.12 to 2.3 eV. So a high barrier or a small cross-section here doesn't show that the real capture is slow."}, "known_error": "A random sample, of 69 levels of 25 defects, was repeated in HSE06 in a cell about twice as large, at one k-point. In gaps over 2 eV the levels moved by 0.3% of the gap on average, the relaxation energies by 1.5% of their mean and the barriers by 5% of theirs. In narrower gaps those were 1.3%, 7% and 27%, the last mostly in a few cases. Cross-sections typically moved under twofold, but at worst by over 10⁵ (in Ge). By the later, fuller set of those repeats, about one in nine distances between the minima, and one in seven Huang–Rhys factors, moved by 10% or more. Searching 26 crossings in all coordinates changed their barriers by about 20% of their mean, and lowered 5 by over 0.1 eV. In a small cell, VASP's HSE06 repeated 172 sums of the two relaxation energies to 0.3% of their mean in the wider gaps, and to 0.5% in the narrower. In one more it ended in another electronic state, and was 55% higher. A barrier that rests on an extended curve is rough. Searching 61 defects again, with three times the random moves, found a lower state at 7 of their 183 stable charges (4%).", "definitions": "Q is the mass-weighted distance along the straight line from the higher charge's minimum (x = 0) to the lower's (x = 1). A charge's relaxation energy is its energy at the other's structure above its own minimum. Its phonon energy is from the cell's curvature along Q about that minimum, and its Huang–Rhys factor counts the phonons in its relaxation. A barrier on the curves is the least classical energy at which the two states meet, with the carrier at its band's edge. Tunnelling or a crossing off the line can make a real activation energy far lower, and a repulsive centre's field adds to it. Marcus's is (released − λ)²/4λ, for the mean relaxation energy λ, where the two are within twofold. A capture is inverted if it releases more than the final charge's relaxation energy. Light's energies are vertical ones, between the level and that band's edge. They're given where they lie in the gap and both charges keep the carrier on the defect, and don't show that it glows. A width is at half height, for a Gaussian. It takes one vibration along the line for all those in the cell, and so is narrower than they would give wherever soft and stiff ones both take part. A cross-section is for direct capture by many phonons alone, into one final structure, and is the coefficient over √(3kT/m), with the density-of-states mass. It leaves out capture through excited or hydrogen-like states, other vibrations, Auger capture and light, so a real one can be far larger. The carrier is taken to be in its band, though many oxides trap holes by themselves. A host's atom between the sites, with an empty site beside it, has sometimes just swung aside by about 1 Å, with its bonds whole. A small v is a vacancy.", "notes_with_values_in_HSE06_unless_they_name_another_method": ["Some of these results are doubtful; see the notes after them."], "band_gap_eV": {"HSE06": 1.35, "DD-r²SCAN": 1.35, "HISS": 1.72, "r²SCAN": 0.96}, "level_above_valence_band_eV": {"HSE06": 0.17, "DD-r²SCAN": 0.15, "HISS": 0.28, "r²SCAN": 0.06}, "distance_between_the_minima_u½Å": {"HSE06": 3.51, "DD-r²SCAN": 1.63, "HISS": 4.25, "r²SCAN": 1.47}, "longest_move_of_an_atom_Å": {"HSE06": 0.26, "DD-r²SCAN": 0.07, "HISS": 0.34, "r²SCAN": 0.06}, "part_of_each_relaxation_energy_from_ions_beyond_the_cell_eV": 0.01, "states": [{"charge": 1, "net_spin_μB": 1, "structure_in_HSE06": "One Ga lies 0.35 Å from a 4-fold site of As, with 4 Ga at 2.41 to 3.03 Å. One Ga lies on a 4-fold site of As, with 4 Ga at 2.40 to 2.58 Å. Those two atoms are 3.60 Å apart.", "relaxation_is_a_rough_one_from_an_extended_curve_in": "HSE06 and HISS", "relaxation_energy_eV": {"HSE06": 0.13, "DD-r²SCAN": 0.06, "HISS": 0.28, "r²SCAN": 0.05}, "phonon_energy_meV": {"HSE06": 10, "DD-r²SCAN": 12, "HISS": 12, "r²SCAN": 11}, "Huang_Rhys_factor": {"HSE06": 12.0, "DD-r²SCAN": 4.2, "HISS": 22.0, "r²SCAN": 3.3}}, {"charge": 0, "net_spin_μB": 2, "structure_in_HSE06": "One Ga lies on a 4-fold site of As, with 4 Ga at 2.41 to 2.57 Å. One Ga lies on a 4-fold site of As, with 4 Ga at 2.41 to 2.57 Å. Those two atoms are 3.58 Å apart.", "relaxation_energy_eV": {"HSE06": 0.41, "DD-r²SCAN": 0.08, "HISS": 0.63, "r²SCAN": 0.06}, "phonon_energy_meV": {"HSE06": 19, "DD-r²SCAN": 14, "HISS": 21, "r²SCAN": 13}, "Huang_Rhys_factor": {"HSE06": 21.0, "DD-r²SCAN": 4.9, "HISS": 30.0, "r²SCAN": 3.7}}], "electron_capture": {"reaction": "Ga_As–Ga_As(+1) + e⁻ → Ga_As–Ga_As(0)", "centre": "attractive", "energy_released_eV": {"HSE06": 1.18, "DD-r²SCAN": 1.2, "HISS": 1.43, "r²SCAN": 0.9}, "barrier_rests_on_an_extended_curve_in": "HSE06, DD-r²SCAN, HISS and r²SCAN", "barrier_on_the_curves_eV": {"HSE06": 0.22, "DD-r²SCAN": 2.01, "HISS": 0.22, "r²SCAN": 1.61}, "Marcus's_barrier_eV": {"DD-r²SCAN": "over 2.5", "r²SCAN": "over 2.5"}, "emitted_light_eV": {"HSE06": 0.76, "DD-r²SCAN": 1.12, "HISS": 0.8, "r²SCAN": 0.84}, "its_width_at_0_K_eV": {"HSE06": 0.22, "DD-r²SCAN": 0.09, "HISS": 0.24, "r²SCAN": 0.08}, "absorbed_light_that_frees_the_carrier_eV": {"DD-r²SCAN": 1.26, "r²SCAN": 0.95}, "doubts_on_the_cross_section": "An attractive centre often captures much faster through its hydrogen-like states.", "direct_multiphonon_cross_section_at_300_K_cm²": {"HSE06": 3.5e-19, "DD-r²SCAN": "under 1e-24", "HISS": 3e-19}, "in_HSE06": {"coupling_eV_per_u½Å": 0.0038, "coupling_taken_at": "Ga_As–Ga_As(+1)", "Sommerfeld_factor_at_300_K": 3.2, "coefficient_at_300_K_cm³_per_s": 1.7e-11, "cross_section_cm²": {"150 K": 1.7e-21, "450 K": 2.6e-18}, "its_activation_energy_near_300_K_eV": 0.15}}, "hole_capture": {"reaction": "Ga_As–Ga_As(0) + h⁺ → Ga_As–Ga_As(+1)", "centre": "neutral", "energy_released_eV": {"HSE06": 0.17, "DD-r²SCAN": 0.15, "HISS": 0.28, "r²SCAN": 0.06}, "barrier_rests_on_an_extended_curve_in": "HSE06, DD-r²SCAN and HISS", "barrier_on_the_curves_eV": {"HSE06": 0.0, "DD-r²SCAN": 0.04, "HISS": 0.0, "r²SCAN": 0.0}, "Marcus's_barrier_eV": {"DD-r²SCAN": 0.03, "r²SCAN": 0.0}, "emitted_light_eV": {"DD-r²SCAN": 0.09}, "absorbed_light_that_frees_the_carrier_eV": {"HSE06": 0.58, "DD-r²SCAN": 0.23, "HISS": 0.92, "r²SCAN": 0.12}, "doubts_on_the_cross_section": "A value over 7.3e-14 cm² passes what s-wave scattering allows at 300 K, so it only shows that the capture is very fast.", "direct_multiphonon_cross_section_at_300_K_cm²": {"HSE06": 2.9e-13, "DD-r²SCAN": 4.7e-14, "HISS": 3.3e-13}, "its_range_among_the_hybrids_in_decades": 0.8, "in_HSE06": {"coupling_eV_per_u½Å": 0.036, "coupling_taken_at": "Ga_As–Ga_As(+1)", "Sommerfeld_factor_at_300_K": 1.0, "coefficient_at_300_K_cm³_per_s": 4.5e-06, "cross_section_cm²": {"150 K": 4.6e-13, "450 K": 2.1e-13}, "its_activation_energy_near_300_K_eV": -0.02}}, "agreement_between_methods": {"the_level_lies": {"in the gap's lower half": "HSE06, DD-r²SCAN, HISS and r²SCAN"}, "the_lower_barrier_on_the_curves_is": {"the hole's": "HSE06, DD-r²SCAN, HISS and r²SCAN"}, "the_electron's_capture_is": {"inverted": "HSE06, DD-r²SCAN, HISS and r²SCAN"}, "the_hole's_capture_is": {"inverted": "HSE06, DD-r²SCAN, HISS and r²SCAN"}, "range_of_λ_among_the_hybrids_as_percent_of_its_mean": 145}, "atoms_in_HSE06": {"orbital_that_takes_the_carrier": "By Löwdin's projections at x = 0.5 and one k-point, which can make like atoms differ, it has 19% on Ga1 (mostly p), 15% on Ga9 (mostly p) and 6% on As1 (mostly p), and 16% on the half of the atoms that is furthest from the defect.", "bonds_and_near_distances_that_change_most_Å_from_+1_to_0": ["Ga9–Ga1 3.028 → 2.568", "Ga10–As1 2.522 → 2.468", "Ga9–As3 2.404 → 2.444", "Ga9–As2 2.404 → 2.443", "Ga9–As1 2.415 → 2.450", "As3–Ga11 2.497 → 2.465"], "columns": "atom | place at x = 0, in Å from the defect's middle | move to x = 1, in Å | moments at x = 0 and 1, in μB | Bader charges likewise", "nearest_atoms": ["Ga1 | -1.22 -1.32 -0.07 | -0.14 0.09 0.12 | 0.01 0.23 | 0.04 -0.02", "Ga2 | 1.22 1.32 0.07 | -0.05 -0.03 -0.02 | 0.23 0.23 | -0.02 -0.02", "Ga3 | 2.67 0.03 1.48 | -0.03 0.00 0.00 | 0.03 0.03 | 0.58 0.57", "Ga4 | -0.08 -2.72 1.52 | -0.02 0.01 -0.04 | 0.01 0.03 | 0.57 0.57", "Ga5 | -0.18 0.28 -1.71 | -0.04 -0.12 0.00 | 0.02 0.04 | 0.35 0.36", "Ga6 | -0.19 3.00 1.39 | -0.02 -0.03 0.03 | 0.19 0.20 | 0.60 0.60", "Ga7 | -2.95 -2.58 -1.49 | 0.07 0.01 -0.02 | -0.01 0.03 | 0.59 0.59", "Ga8 | 2.54 2.85 -1.53 | -0.03 -0.03 0.03 | 0.04 0.03 | 0.60 0.59", "Ga9 | -3.21 0.28 1.56 | 0.17 -0.13 -0.13 | 0.03 0.20 | 0.68 0.60", "As1 | -1.51 1.46 2.80 | -0.05 0.03 0.04 | 0.05 0.12 | -0.77 -0.78", "As2 | -4.42 1.52 -0.10 | 0.01 -0.01 0.04 | 0.01 0.04 | -0.79 -0.80", "As3 | -4.41 -1.39 2.80 | 0.01 0.04 -0.01 | 0.00 0.04 | -0.79 -0.80", "Ga10 | -3.00 2.92 4.22 | 0.00 0.01 0.02 | 0.01 0.04 | 0.79 0.80", "Ga11 | -5.84 0.09 4.22 | 0.01 0.00 -0.01 | 0.00 0.02 | 0.80 0.81"]}, "curves_in_HSE06": {"columns": "x | Q in u½Å | the cell's energy in eV above its own minimum, of Ga_As–Ga_As(+1) | of Ga_As–Ga_As(0). Brackets mark a point that the curve leaves out, as one charge's electrons are changing their state there or before it, and a dash one that wasn't obtained.", "points": ["-3.42 | -12.02 | 2.579 | –", "-2.56 | -8.98 | 1.403 | –", "-1.75 | -6.15 | 0.622 | –", "-1.03 | -3.60 | 0.197 | (0.951)", "0.00 | 0.00 | 0.000 | 0.400", "0.25 | 0.88 | 0.009 | 0.239", "0.50 | 1.76 | 0.031 | 0.114", "0.75 | 2.63 | 0.060 | 0.031", "1.00 | 3.51 | (0.097) | 0.000", "1.55 | 5.43 | (0.349) | 0.193", "1.93 | 6.79 | (0.810) | 0.643", "2.29 | 8.04 | (1.764) | 1.574", "2.52 | 8.86 | (2.877) | 2.675"]}, "host_crystal": {"primitive_cell_Å": ["2.8340 -2.8341 0.0000", "-2.8340 0.0000 -2.8340", "2.8340 2.8341 0.0000"], "supercell_matrix": [[3, 6, 3], [3, 0, 3], [3, 0, -3]], "nearest_image_Å": 17, "means_over_directions_in_r²SCAN": {"optical_permittivity": 11.67, "static_permittivity": 13.6, "mean_longitudinal_optical_phonon_meV": 36}, "masses_of_one_band_and_valley_in_HSE06": {"electron": {"density_of_states": 0.061, "harmonic_mean": 0.061}, "hole": {"density_of_states": 0.58, "harmonic_mean": 0.13}}}, "notes_on_the_results": {"notes_with_values_in_HSE06_unless_they_name_another_method": ["In the search for starts Ga_As–Ga_As(+1) had another spin within 0.1 eV, so its spin is undecided.", "In the search for starts Ga_As–Ga_As(0) had another spin within 0.1 eV, so its spin is undecided.", "In r²SCAN the search's lowest Ga_As–Ga_As(0) had a net spin of 0 μB, but that method's values here are at HSE06's spin.", "At the other charge's structure Ga_As–Ga_As(0) has a lower electronic state than the one whose values are given: by 0.37 eV in HISS (net spin 0 μB).", "When the lowest Ga_As–Ga_As(+1) was given an electron, it relaxed to a state 0.18 eV above the lowest Ga_As–Ga_As(0).", "In DD-r²SCAN and r²SCAN the carrier's orbital reaches across much of the cell, so its values may depend on the cell's size.", "In r²SCAN an atom ended over 0.25 Å from its start, so the values are for another structure than HSE06's.", "In this host bonds that should be equal can come out slightly unequal. "]}, "run_times": ["HSE06 relaxation and search for lower electronic states in our DFT code, 4 runs (216 atoms): 31 to 66 s each on one H100.", "HSE06 in our DFT code: both charges' relaxations, the points of both curves, and the searches for lower electronic states (216 atoms): 376 s on one H100.", "HSE06 relaxation of the perfect supercell, and band edges in the primitive cell, in our DFT code (216 atoms): 13 s on one H200.", "HSE06 electron–phonon couplings with the band edges in our DFT code (216 atoms): 218 s on one H100.", "DD-r²SCAN in our DFT code: both charges' relaxations, the points of both curves, and the searches for lower electronic states (216 atoms): 487 s on one H100.", "DD-r²SCAN relaxation of the perfect supercell, and band edges in the primitive cell, in our DFT code (216 atoms): 17 s on one H100.", "HISS in our DFT code: both charges' relaxations, the points of both curves, and the searches for lower electronic states (216 atoms): 405 s on one H100.", "HISS relaxation of the perfect supercell, and band edges in the primitive cell, in our DFT code (216 atoms): 24 s on one H100.", "r²SCAN in our DFT code: both charges' relaxations, the points of both curves, and the searches for lower electronic states (216 atoms): 3,580 s on 32 vCPUs (AMD EPYC 9755).", "r²SCAN relaxation of the perfect supercell, and band edges in the primitive cell, in our DFT code (216 atoms): 34 s on 32 vCPUs (AMD EPYC)."]}